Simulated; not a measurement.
{"formula": "Cr2(SO4)3", "space_group": "R-3", "property": "infrared spectrum", "method": {"name": "r²SCAN+U (U = 1 eV on Cr), from the harmonic vibrations at Γ and the Born charges, with those charges from Berry phases, and with the electronic permittivity in HSE06", "program": "dft", "known_error": "In our tests of r²SCAN on 200 measured infrared and Raman lines of 41 crystals, half of the frequencies were within 1.6% and nine in ten within 7%, soft ones worst, but no intensity was compared with a measurement; none of those tests was on a magnet."}, "notes": ["In our tests HSE06's electronic permittivity was 5% below the measured one in MnO, and 7 to 25% below PBEsol+U's in four oxides.", "By symmetry, the optical modes are 17Ag + 17Eg, seen in Raman spectra alone; and 16Au + 16Eu, seen in infrared spectra alone.", "Only a few kinds of bond are examined in naming a mode's motion, so it may also stretch others.", "The lines are at their harmonic, transverse frequencies. Stability away from Γ wasn't calculated. Intensities are areas, averaged over directions and for a mole of the formula as it's written. A relative one has the largest as 100, and is null where symmetry forbids the line. Brackets give the direction of the field that is absorbed. Only the main shares of the kinetic energy are given.", "The remaining notes are on the crystal's structure and ground state.", "In our tests on oxides, the gap in r²SCAN with a U missed measured ones by 0.5 eV on average, and was about as often too wide as too narrow.", "r²SCAN+U can choose the wrong magnetic order, or give one to a crystal that really has none."], "structure": {"cell": {"a": 8.139, "c": 22.098}, "sites": [["Cr", "6c", 0, 0, 0.1439], ["Cr", "6c", 0, 0, 0.3484], ["S", "18f", 0.0023, 0.2907, 0.7493], ["O", "18f", 0.0086, 0.8022, 0.1926], ["O", "18f", 0.0373, 0.2071, 0.0889], ["O", "18f", 0.0865, 0.2268, 0.7018], ["O", "18f", 0.0869, 0.2293, 0.4]], "relaxed_in": "r²SCAN+U (U = 1 eV on Cr)", "starting_structure": "a measured one from the Crystallography Open Database"}, "values": {"infrared_active_lines": 32, "strongest_line_cm-1": 1090, "its_intensity_km_per_mol": 5547, "total_intensity_km_per_mol": 17182, "highest_polar_longitudinal_frequency_cm-1": 1297, "lines": [{"frequency_cm-1": 86, "symmetry": "Eg", "relative_intensity": null, "raman_active": true, "kinetic_energy": "O 88%", "motion": "turns SO₄ groups"}, {"frequency_cm-1": 115, "symmetry": "Eu (⊥ c)", "relative_intensity": 0, "raman_active": false, "kinetic_energy": "O 85%", "motion": "turns SO₄ groups"}, {"frequency_cm-1": 126, "symmetry": "Au (∥ c)", "relative_intensity": 0, "raman_active": false, "kinetic_energy": "O 85%"}, {"frequency_cm-1": 130, "symmetry": "Ag", "relative_intensity": null, "raman_active": true, "kinetic_energy": "O 81%, Cr 18%", "motion": "turns SO₄ groups"}, {"frequency_cm-1": 131, "symmetry": "Eg", "relative_intensity": null, "raman_active": true, "kinetic_energy": "O 74%, S 19%", "motion": "shifts SO₄ groups"}, {"frequency_cm-1": 155, "symmetry": "Au (∥ c)", "relative_intensity": 0, "raman_active": false, "kinetic_energy": "O 70%, S 25%", "motion": "shifts SO₄ groups"}, {"frequency_cm-1": 164, "symmetry": "Eu (⊥ c)", "relative_intensity": 0, "raman_active": false, "kinetic_energy": "O 73%, S 16%"}, {"frequency_cm-1": 167, "symmetry": "Eg", "relative_intensity": null, "raman_active": true, "kinetic_energy": "O 76%, Cr 17%", "motion": "turns SO₄ groups"}, {"frequency_cm-1": 172, "symmetry": "Ag", "relative_intensity": null, "raman_active": true, "kinetic_energy": "O 49%, Cr 28%, S 23%"}, {"frequency_cm-1": 178, "symmetry": "Ag", "relative_intensity": null, "raman_active": true, "kinetic_energy": "O 67%, S 29%", "motion": "shifts SO₄ groups"}, {"frequency_cm-1": 192, "symmetry": "Eg", "relative_intensity": null, "raman_active": true, "kinetic_energy": "O 45%, Cr 32%, S 23%", "motion": "shifts SO₄ groups"}, {"frequency_cm-1": 199, "symmetry": "Eu (⊥ c)", "relative_intensity": 1, "raman_active": false, "kinetic_energy": "O 84%", "motion": "turns SO₄ groups"}, {"frequency_cm-1": 208, "symmetry": "Eg", "relative_intensity": null, "raman_active": true, "kinetic_energy": "O 78%"}, {"frequency_cm-1": 211, "symmetry": "Ag", "relative_intensity": null, "raman_active": true, "kinetic_energy": "O 84%", "motion": "turns SO₄ groups"}, {"frequency_cm-1": 214, "symmetry": "Au (∥ c)", "relative_intensity": 0, "raman_active": false, "kinetic_energy": "O 90%", "motion": "turns SO₄ groups"}, {"frequency_cm-1": 222, "symmetry": "Ag", "relative_intensity": null, "raman_active": true, "kinetic_energy": "O 82%"}, {"frequency_cm-1": 228, "symmetry": "Eu (⊥ c)", "relative_intensity": 1, "raman_active": false, "kinetic_energy": "O 84%", "motion": "turns SO₄ groups"}, {"frequency_cm-1": 243, "symmetry": "Au (∥ c)", "relative_intensity": 1, "raman_active": false, "kinetic_energy": "O 89%", "motion": "turns SO₄ groups"}, {"frequency_cm-1": 271, "symmetry": "Eu (⊥ c)", "relative_intensity": 0, "raman_active": false, "kinetic_energy": "O 67%, Cr 18%"}, {"frequency_cm-1": 278, "symmetry": "Ag", "relative_intensity": null, "raman_active": true, "kinetic_energy": "Cr 58%, O 40%"}, {"frequency_cm-1": 283, "symmetry": "Eg", "relative_intensity": null, "raman_active": true, "kinetic_energy": "O 83%"}, {"frequency_cm-1": 287, "symmetry": "Au (∥ c)", "relative_intensity": 0, "raman_active": false, "kinetic_energy": "O 72%, S 25%", "motion": "shifts SO₄ groups"}, {"frequency_cm-1": 319, "symmetry": "Ag", "relative_intensity": null, "raman_active": true, "kinetic_energy": "O 66%, Cr 18%, S 17%"}, {"frequency_cm-1": 321, "symmetry": "Eu (⊥ c)", "relative_intensity": 0, "raman_active": false, "kinetic_energy": "Cr 50%, O 44%"}, {"frequency_cm-1": 332, "symmetry": "Au (∥ c)", "relative_intensity": 4, "raman_active": false, "kinetic_energy": "Cr 59%, O 39%"}, {"frequency_cm-1": 337, "symmetry": "Eg", "relative_intensity": null, "raman_active": true, "kinetic_energy": "O 50%, Cr 45%"}, {"frequency_cm-1": 349, "symmetry": "Ag", "relative_intensity": null, "raman_active": true, "kinetic_energy": "O 51%, Cr 42%"}, {"frequency_cm-1": 359, "symmetry": "Eg", "relative_intensity": null, "raman_active": true, "kinetic_energy": "Cr 57%, O 39%"}, {"frequency_cm-1": 364, "symmetry": "Au (∥ c)", "relative_intensity": 13, "raman_active": false, "kinetic_energy": "O 50%, Cr 46%"}, {"frequency_cm-1": 372, "symmetry": "Eu (⊥ c)", "relative_intensity": 30, "raman_active": false, "kinetic_energy": "Cr 53%, O 42%", "motion": "stretches Cr–O"}, {"frequency_cm-1": 435, "symmetry": "Eu (⊥ c)", "relative_intensity": 1, "raman_active": false, "kinetic_energy": "O 96%", "motion": "bends SO₄ groups"}, {"frequency_cm-1": 456, "symmetry": "Eg", "relative_intensity": null, "raman_active": true, "kinetic_energy": "O 94%", "motion": "bends SO₄ groups"}, {"frequency_cm-1": 463, "symmetry": "Ag", "relative_intensity": null, "raman_active": true, "kinetic_energy": "O 95%", "motion": "bends SO₄ groups"}, {"frequency_cm-1": 467, "symmetry": "Eu (⊥ c)", "relative_intensity": 2, "raman_active": false, "kinetic_energy": "O 93%", "motion": "bends SO₄ groups"}, {"frequency_cm-1": 469, "symmetry": "Au (∥ c)", "relative_intensity": 1, "raman_active": false, "kinetic_energy": "O 86%", "motion": "bends SO₄ groups"}, {"frequency_cm-1": 471, "symmetry": "Ag", "relative_intensity": null, "raman_active": true, "kinetic_energy": "O 97%", "motion": "bends SO₄ groups"}, {"frequency_cm-1": 485, "symmetry": "Eg", "relative_intensity": null, "raman_active": true, "kinetic_energy": "O 89%", "motion": "bends SO₄ groups"}, {"frequency_cm-1": 493, "symmetry": "Au (∥ c)", "relative_intensity": 1, "raman_active": false, "kinetic_energy": "O 84%, Cr 16%", "motion": "bends SO₄ groups"}, {"frequency_cm-1": 587, "symmetry": "Eu (⊥ c)", "relative_intensity": 2, "raman_active": false, "kinetic_energy": "O 68%, S 31%", "motion": "bends SO₄ groups"}, {"frequency_cm-1": 593, "symmetry": "Eg", "relative_intensity": null, "raman_active": true, "kinetic_energy": "O 68%, S 30%", "motion": "bends SO₄ groups"}, {"frequency_cm-1": 601, "symmetry": "Ag", "relative_intensity": null, "raman_active": true, "kinetic_energy": "O 73%, S 27%", "motion": "bends SO₄ groups"}, {"frequency_cm-1": 603, "symmetry": "Au (∥ c)", "relative_intensity": 0, "raman_active": false, "kinetic_energy": "O 66%, S 29%", "motion": "bends SO₄ groups"}, {"frequency_cm-1": 619, "symmetry": "Eu (⊥ c)", "relative_intensity": 3, "raman_active": false, "kinetic_energy": "O 69%, S 27%", "motion": "bends SO₄ groups"}, {"frequency_cm-1": 619, "symmetry": "Au (∥ c)", "relative_intensity": 0, "raman_active": false, "kinetic_energy": "O 71%, S 28%", "motion": "bends SO₄ groups"}, {"frequency_cm-1": 628, "symmetry": "Eg", "relative_intensity": null, "raman_active": true, "kinetic_energy": "O 72%, S 22%", "motion": "bends SO₄ groups"}, {"frequency_cm-1": 630, "symmetry": "Ag", "relative_intensity": null, "raman_active": true, "kinetic_energy": "O 69%, S 23%", "motion": "bends SO₄ groups"}, {"frequency_cm-1": 657, "symmetry": "Au (∥ c)", "relative_intensity": 3, "raman_active": false, "kinetic_energy": "O 70%, S 30%", "motion": "bends SO₄ groups"}, {"frequency_cm-1": 663, "symmetry": "Eg", "relative_intensity": null, "raman_active": true, "kinetic_energy": "O 69%, S 28%", "motion": "bends SO₄ groups"}, {"frequency_cm-1": 680, "symmetry": "Eu (⊥ c)", "relative_intensity": 2, "raman_active": false, "kinetic_energy": "O 69%, S 24%", "motion": "bends SO₄ groups"}, {"frequency_cm-1": 688, "symmetry": "Ag", "relative_intensity": null, "raman_active": true, "kinetic_energy": "O 70%, S 23%", "motion": "bends SO₄ groups"}, {"frequency_cm-1": 1052, "symmetry": "Eu (⊥ c)", "relative_intensity": 12, "raman_active": false, "kinetic_energy": "O 89%", "motion": "stretches S–O"}, {"frequency_cm-1": 1053, "symmetry": "Eg", "relative_intensity": null, "raman_active": true, "kinetic_energy": "O 89%", "motion": "stretches S–O"}, {"frequency_cm-1": 1055, "symmetry": "Au (∥ c)", "relative_intensity": 16, "raman_active": false, "kinetic_energy": "O 90%", "motion": "stretches S–O"}, {"frequency_cm-1": 1067, "symmetry": "Ag", "relative_intensity": null, "raman_active": true, "kinetic_energy": "O 89%", "motion": "stretches S–O"}, {"frequency_cm-1": 1089, "symmetry": "Eg", "relative_intensity": null, "raman_active": true, "kinetic_energy": "O 69%, S 31%", "motion": "stretches S–O antisymmetrically"}, {"frequency_cm-1": 1090, "symmetry": "Eu (⊥ c)", "relative_intensity": 100, "raman_active": false, "kinetic_energy": "O 64%, S 36%", "motion": "stretches S–O antisymmetrically"}, {"frequency_cm-1": 1098, "symmetry": "Ag", "relative_intensity": null, "raman_active": true, "kinetic_energy": "O 67%, S 32%", "motion": "stretches S–O antisymmetrically"}, {"frequency_cm-1": 1099, "symmetry": "Au (∥ c)", "relative_intensity": 61, "raman_active": false, "kinetic_energy": "O 66%, S 34%", "motion": "stretches S–O antisymmetrically"}, {"frequency_cm-1": 1114, "symmetry": "Eu (⊥ c)", "relative_intensity": 17, "raman_active": false, "kinetic_energy": "O 65%, S 35%", "motion": "stretches S–O antisymmetrically"}, {"frequency_cm-1": 1123, "symmetry": "Eg", "relative_intensity": null, "raman_active": true, "kinetic_energy": "O 59%, S 40%", "motion": "stretches S–O antisymmetrically"}, {"frequency_cm-1": 1126, "symmetry": "Eu (⊥ c)", "relative_intensity": 32, "raman_active": false, "kinetic_energy": "O 59%, S 41%", "motion": "stretches S–O antisymmetrically"}, {"frequency_cm-1": 1129, "symmetry": "Ag", "relative_intensity": null, "raman_active": true, "kinetic_energy": "O 58%, S 41%", "motion": "stretches S–O antisymmetrically"}, {"frequency_cm-1": 1139, "symmetry": "Eg", "relative_intensity": null, "raman_active": true, "kinetic_energy": "O 60%, S 40%", "motion": "stretches S–O antisymmetrically"}, {"frequency_cm-1": 1232, "symmetry": "Au (∥ c)", "relative_intensity": 0, "raman_active": false, "kinetic_energy": "O 62%, S 38%", "motion": "stretches S–O antisymmetrically"}, {"frequency_cm-1": 1263, "symmetry": "Ag", "relative_intensity": null, "raman_active": true, "kinetic_energy": "O 60%, S 40%", "motion": "stretches S–O antisymmetrically"}, {"frequency_cm-1": 1264, "symmetry": "Au (∥ c)", "relative_intensity": 4, "raman_active": false, "kinetic_energy": "O 62%, S 38%", "motion": "stretches S–O antisymmetrically"}]}, "ground_state": {"method": "r²SCAN+U", "program": "dft", "energy_above_hull_meV_per_atom": 0, "magnetic_order": "antiferromagnetic"}, "notes_on_the_results": {"notes": ["The Born charges, as means over directions and each element's atoms, are 3.80 for Cr, 4.44 for S and −1.74 for O. A line's dipole needn't follow from the mean Born charges, since their principal values run from −3.56 to −0.78 for O."]}, "run_times": {"this_property": ["r²SCAN+U finite-difference Γ-point phonons with their ground state (34 atoms, 25 k-points, spin-polarised): 39 min on 16 vCPUs (AMD EPYC).", "r²SCAN+U single point with Berry-phase polarisation, 35 runs (34 atoms, 3×3×3 k-mesh, spin-polarised): 62 s to 2.2 min each on 16 vCPUs (AMD EPYC), summing to 66 min.", "HSE06 single point (34 atoms, 9 k-points, spin-polarised): 48 s on 16 vCPUs (AMD EPYC).", "HSE06 DFPT permittivity and Born charges with their ground state (34 atoms, 9 k-points, spin-polarised): 25 min on 32 vCPUs (Intel Xeon).", "Together these used 42 vCPU-hours."]}}